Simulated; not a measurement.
{"formula": "Sr2CoMoO6", "space_group": "P2_1/c", "property": "magnetic ordering temperature, exchange couplings and magnons", "method": {"name": "r²SCAN+U (U = 2.3 eV on Co and 2.7 eV on Mo) fit to collinear orders' energies, with a classical Monte Carlo", "program": "The DFT code and UppASD 6.0.2", "known_error": "On oxides and fluorides with a U it was mostly too low, and came within a quarter of the measured ordering temperature for 7 of 9 in our first test but only 1 of 11 in a second, where it gave 0.1 to 2 times the measured one, and it was far too high for a ferromagnetic iodide."}, "notes": ["The couplings are from the energies of collinear orders, with the relaxed crystal held. 17 runs were made, in cells of up to 40 atoms. The k-meshes have 16 to 36 points.", "The magnons are from linear spin-wave theory without anisotropy.", "The Curie–Weiss temperature is much rougher than an ordering temperature, and can have the wrong sign where couplings compete.", "A coupling's neighbours are the number of such pairs that an atom of its first site has, on average.", "With the same couplings, quantum spins S would have mean-field and Curie–Weiss temperatures (S + 1)/S times as large as these classical ones.", "With a U the couplings and magnons may still be too strong. Classical spins order too low, which can hide that in the temperature.", "The remaining notes are on the crystal's structure and ground state.", "In our tests on oxides, the gap in r²SCAN with a U missed measured ones by 0.5 eV on average, and was about as often too wide as too narrow.", "r²SCAN+U can choose the wrong magnetic order, or give one to a crystal that really has none."], "structure": {"cell": {"a": 5.606, "b": 5.596, "c": 9.7, "beta": 125.42}, "sites": [["Sr", "4e", 0.247, 0.0193, 0.7499], ["Co", "2a", 0, 0, 0], ["Mo", "2d", 0.5, 0, 0.5], ["O", "4e", 0.2125, 0.2175, 0.4742], ["O", "4e", 0.2574, 0.7367, 0.4725], ["O", "4e", 0.3115, 0.007, 0.2604]], "relaxed_in": "r²SCAN+U (U = 2.3 eV on Co and 2.7 eV on Mo)", "starting_structure": "a calculated one from the Alexandria database"}, "values": {"neel_temperature_K": 28, "mean_field_temperature_K": 44, "curie_weiss_temperature_K": -48, "model_keeps_the_order": true, "magnon_bandwidth_meV": 8.0, "fastest_magnon_speed_km_per_s": 5.5, "mean_spins_with_what_they_induce_μB": {"Co": 3.0}, "chief_couplings": [{"pair": "Co–Co", "distance_Å": 5.6, "neighbours": 2, "spins": "opposed", "J_meV": -0.28}, {"pair": "Co–Co", "distance_Å": 5.6, "neighbours": 4, "spins": "opposed", "J_meV": -0.18}, {"pair": "Co–Co", "distance_Å": 5.6, "neighbours": 4, "spins": "parallel", "J_meV": -0.15}, {"pair": "Co–Co", "distance_Å": 7.9, "neighbours": 2, "spins": "opposed", "J_meV": -1.81}, {"pair": "Co–Co", "distance_Å": 7.92, "neighbours": 2, "spins": "opposed", "J_meV": -3.51}]}, "measured": ["Measured on Sr2CoMoO6 (tetragonal double perovskite, I4/m): Néel temperature 37 K (stoichiometric).", "Measured on Sr2CoMoO6 (I4/m): Néel temperature 36 K (for Co, of the Co moments, by neutron powder diffraction, on a polycrystal).", "Measured on Sr2CoMoO6 (B-site ordered perovskite, I4/m): Néel temperature 34 K."], "ground_state": {"method": "r²SCAN+U", "program": "dft", "energy_above_hull_meV_per_atom": 0, "magnetic_order": "antiferromagnetic"}, "notes_on_the_results": {"notes": ["They are fitted to E = −Σ J e·e over pairs of unit vectors, so a positive J favours parallel spins. There are 6 couplings, out to 7.9 Å, which take in those of longer bonds. Of the couplings, 1 is too small to tell from none, and taken as none. The fit has no separate term for one bond within that reach, at 7.92 Å, so its coupling is either missing or taken in by others. The fit misses the energies by 0.07 meV per spin, where those energies span 12 meV per spin.", "All of one atom's couplings add up to: Co +11.3 meV. In such a sum each counts as positive where it favours this order. In the model, parallel spins lie 12 meV per spin above this order, with the structure held.", "In the model this order is stable against every small turn, so no spiral, canting or other order lies lower."]}, "run_times": {"this_property": ["r²SCAN+U single point, 16 runs (spin-polarised): from 12 s (20 atoms, 36 k-points) to 32 s (40 atoms, 16 k-points) on 16 vCPUs (AMD EPYC), summing to 5.9 min.", "r²SCAN+U single point (20 atoms, 36 k-points, spin-polarised): 26 s on 4 vCPUs (AMD EPYC).", "UppASD, classical Heisenberg Monte Carlo temperature scan with the model's ground state and spin waves (4 spins and 28 couplings per cell, supercells of some thousands of spins): 27 s on 16 vCPUs (AMD EPYC).", "Together these used 1.7 vCPU-hours."]}}